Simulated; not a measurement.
{"formula": "Cu2CoO4", "space_group": "Fd-3m", "property": "relaxed structure and formation energy", "method": {"name": "r²SCAN+U (U = 2.3 eV on Co)", "program": "dft", "known_error": "On oxides and halides with a U in our tests, it missed measured formation enthalpies by 0.03 eV per atom and volumes by 1% on average. Its competing phases and elements may have used any of our builds. Put on one zero, their energies agreed within 0.13 meV per atom in nine of ten, but about one magnetic run in fifty ended in another state."}, "notes": ["A learned potential took the relaxation's first steps, and DFT finished it. No distortion of lower symmetry was looked for, except any that an order of spins or orbitals brings, so the crystal may be unstable against one.", "The hull is built from a list of measured and predicted phases of these elements, in the same method. Most of those were relaxed by a learned potential and then loosely by DFT, which in a few left the potential's cell as it was.", "The energies of the metals with a U, and of O₂, F₂ and Cl₂, each have a shift that is fitted to measured formation enthalpies.", "The formation energy is relative to fcc Cu, Co's fitted energy and O₂'s fitted energy.", "Our list of phases has no other structure of this formula, so none was compared.", "r²SCAN binds monovalent Cu in oxides too weakly against divalent Cu and the metal, by about 0.1 eV for each Cu atom in our test against measurement. So it makes Cu₂O unstable against CuO and Cu, though the real one is stable.", "r²SCAN+U can choose the wrong magnetic order, or give one to a crystal that really has none."], "caution": "Some of these results are doubtful; see the notes after them.", "structure": {"origin_choice": 2, "cell": {"a": 8.254}, "sites": [["Cu", "16c", 0, 0, 0], ["Co", "8b", 0.375, 0.375, 0.375], ["O", "32e", 0.24, 0.24, 0.24]], "relaxed_in": "r²SCAN+U (U = 2.3 eV on Co)", "before_relaxation": {"source": "a calculated one from the Open Quantum Materials Database", "space_group": "Fd-3m", "origin_choice": 2, "cell": {"a": 8.231}, "sites": [["Cu", "16c", 0, 0, 0], ["Co", "8b", 0.375, 0.375, 0.375], ["O", "32e", 0.2415, 0.2415, 0.2415]]}}, "values": {"formation_energy_eV_per_atom": -0.919, "energy_above_hull_meV_per_atom": 19, "band_gap_eV": 0.0, "states_at_fermi_level_per_eV_per_atom": 0.06, "unenhanced_sommerfeld_coefficient_mJ_per_K2_per_mol_of_atoms": 0.15, "density_g_per_cm3": 5.91, "volume_Å3_per_atom": 10.04, "magnetic_order": "ferrimagnetic", "kind_of_order_is_decided_in_this_method": true, "net_moment_μB_per_formula_unit": 0.99, "dimensions_of_bonding": 3, "is_polar": false, "nearest_neighbours_Å": {"Co–O": 1.93, "Cu–O": 1.98}, "neighbours": {"Cu": "6 O at 1.98 Å [CuO₆ octahedron, angles 85 to 95°]", "Co": "4 O at 1.93 Å [CoO₄ tetrahedron]", "O": "1 Co at 1.93 Å and 3 Cu at 1.98 Å"}, "shortest_distances_of_other_pairs_Å": {"Cu–Cu": 2.92, "Cu–Co": 3.42, "Co–Co": 3.57}, "lowest_mixture_of_other_formulas": [{"formula": "Cu3O4", "space_group": "P2_1/c", "share_of_atoms": 0.667, "formation_energy_eV_per_atom": -0.753, "structure_is_by_analogy": true}, {"formula": "Co3O4", "space_group": "Fd-3m", "share_of_atoms": 0.333, "formation_energy_eV_per_atom": -1.309, "structure_is_from": "the Materials Project"}], "energy_above_that_mixture_meV_per_atom": 19}, "notes_on_the_results": {"notes": ["One compound that might be among its lowest competing phases, Cu₅Co₁₉O₃₂ (structure by analogy, space group R3m, with 56 atoms in its primitive cell), went uncalculated, so the energy above the hull may be too low.", "The states at the Fermi level are averaged over about 0.1 eV. Its bands overlap so little that this average may be what gives it most of them, so they and the Sommerfeld coefficient are only rough.", "Through its 6 O, Cu shares edges with 6 Cu, and corners with 6 Co. Through its 4 O, Co shares corners with 12 Cu.", "The relaxed crystal is itself among the listed phases, one from OQMD.", "The Co ions lie on a symmetry axis and, by a rough count from the net moment, may have their d level partly filled, and no run started from a Jahn–Teller distortion that alternates from ion to ion. So r²SCAN+U could have missed a gap that needs such a distortion, or an order of the orbitals or charges.", "Occupations of the d shells' natural orbitals, out of 1 for each spin, with U = 2.3 eV on Co: Co, majority 0.98 × 2, 0.97 × 3 and minority 1.00 × 2, 0.12 × 3.", "The electrons with a U may settle in several states, and this is the lowest that a search found in this cell.", "It has no gap, as the valence and conduction bands overlap, by at least 0.10 eV.", "The crystal comes out as a metal with its U, which suits insulators: a U favours moments, and an order of charges or orbitals that would open a gap can be missed."]}, "run_times": {"relaxation_and_ground_state": ["The learned potential PET-OMat, first guess at the structure, which DFT may not use (14 atoms): 8 s on 4 vCPUs (Intel Xeon).", "r²SCAN+U single point, 23 runs: from 7 s (14 atoms, 5×5×5 k-mesh, light settings) to 39 s (14 atoms, 4×4×4 k-mesh, spin-polarised) on 4 vCPUs, summing to 6.6 min.", "r²SCAN+U single point (28 atoms, 64 k-points, spin-polarised, light settings): 16 s on 16 vCPUs (AMD EPYC).", "r²SCAN+U search for the lowest filling of the orbitals, 2 runs (14 atoms, 16 k-points, spin-polarised, light settings): 6 to 37 s each on 4 vCPUs (AMD EPYC).", "r²SCAN+U single point (14 atoms, 4×4×4 k-mesh, spin-polarised): 24 s on 4 vCPUs (AMD EPYC).", "r²SCAN+U relaxation (14 atoms, 5×5×5 k-mesh, spin-polarised, 6 steps): 23 s on 4 vCPUs (AMD EPYC).", "r²SCAN+U relaxation (14 atoms, 7×7×7 k-mesh, spin-polarised, 5 steps): 11 s on 16 vCPUs (AMD EPYC).", "r²SCAN+U single point with band energies, 4 runs (14 atoms, 9×9×9 k-mesh, spin-polarised): from 9 s (bands at 9 k-points) to 22 s (bands at 184 k-points) on 16 vCPUs (AMD EPYC), summing to 54 s.", "Together these used 54 vCPU-minutes."]}}